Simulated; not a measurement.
{"series": "Selective deposition: a molecule's loss from a layer of aniline on amorphous Ta₂O₅ with 4.7 OH per nm², by each co-reactant", "what_changes": "the co-reactant", "about": "These values are gathered from the members' own records, and the series may have further members that aren't given here. A pair of members is compared in the methods that have both. The methods disagree on it if two put it in opposite orders, each by more than any stated margin, and it's otherwise too close to tell if one is within that margin. Signs are counted likewise. A percentage is null where the mean size is within the margin. Agreement between methods doesn't show that they're right.", "quantities": [{"quantity": "the energy of the fastest reaction's top, from the reactants, in eV", "methods_and_checks": ["Each member is the first loss from one small, full layer, of a molecule from its better-held half (or of the nearest pairs, for a disulfide). A molecule's going back as it came is left out of the losses by heat. Which sorts were searched depends on what lies near those molecules, such as a proton of the face's, so a difference between members may be their packings' doing. A lower path, or another reaction altogether, may exist. Plane-wave PAW DFT on slabs in the DFT code. Learned potentials proposed the structures, r²SCAN+rVV10 converged them, and any other method is a single point on those. Energies have no zero-point terms. The fastest of the searched reactions is taken for each member, by transition-state theory at 250 °C and 10 Pa, so its sort can change along the series. No rate can exceed the gas's collisions with a site. A star marks what is bound to the surface, and an amorphous face is one small patch, whose sites may not be typical. A product can fall back until its by-product leaves, or until a further step uses it up, which is assumed to take a second. An H atom that splits off an arriving molecule on a metal is assumed not to return. This method's transition states missed our check against measurements: r²SCAN+rVV10 put 18 of 19, mostly of small molecules on silicon and metals, lower against the gas than experiments do, and was off by 0.38 eV on average (76% of their mean size, or 3.7 decades in a rate at 250 °C), and rev-vdW-DF2 by 0.30 eV (59%). A second check judged r²SCAN+rVV10's mean errors by pass marks that we fixed beforehand. Its measurements are mostly of small molecules, and its desorptions mostly of weakly bound ones, near 200 K. The 55 free-energy barriers to desorption from metals were 22% off, mostly too high, which passes, but is no better than guessing one value for all (rev-vdW-DF2 was 30% off, mostly too low, and misses). Without Au and Ag r²SCAN+rVV10's error is 32%, which would miss. The 31 on bare oxides and graphite were 18% off, which passes (rev-vdW-DF2 was 29% off, and misses). The 20 prefactors of desorption were 1.5 decades off, mostly too high, which only just passes, but is no better than guessing one value for all. The 16 free-energy barriers to a first reaction on metals were 26% off, mostly too low, which misses (rev-vdW-DF2 was 26% off, mostly too low, and misses). The 14 free-energy barriers to a layer's decomposition on metals were 51% off, mostly too high, which misses, and is no better than guessing one value for all (rev-vdW-DF2 was 50% off, and misses). The worst was four times too high, in a perfect layer that left its fragments no free site, and 3 more layers gave no value. The 10 chances that a precursor reacts at a collision were 4.2 decades off, too high in 8, which misses, and is no better than guessing one value for all (rev-vdW-DF2 was 4.0 decades off, too high in 8, and misses). About half of those references are our estimates from the dose that saturates a face, whereas the calculation is for its best site. The 12 chances that H₂ or CH₄ reacts at a collision with a metal were 1.6 decades off, too high in 12, which passes (rev-vdW-DF2 was 1.0 decades off, too high in 10, and passes). The 43 full layers' densities were 27% off, which misses. On metals the outcome was right for 42 of 43 molecules that react on heating, and 18 of 27 that leave whole, which misses. Another 5 of its slowest cases hadn't ended. No rate was checked for a precursor of Mo, Ru or Hf, on a native oxide, or for any precursor on a layer. These are calculated steps on ideal slabs, and no forecast of whether or where a film grows, even where the methods agree. A rule that we built on such steps called 22 of 50 published cases of selective deposition rightly (44%), where always saying “no selectivity” gets 25."], "members": [{"member": "H₂ [hydrogen]", "note": "C₆H₆N* + H₂ → aniline + H*. In r²SCAN+rVV10 its products lie 0.38 eV above that top, which can matter more to its rate. The layer is crowded, in that its weakest molecule gains 0.3 eV less than a lone one in r²SCAN+rVV10. Any one molecule's loss can relieve that, so a fast loss may only thin the layer.", "r²SCAN+rVV10": 1.16, "rev-vdW-DF2": 1.19, "optB88-vdW": 1.25, "HSE06-D3(BJ)": 1.22, "ωB97M-V": 1.42}, {"member": "H₂O [water]", "note": "C₆H₆N* + H₂O → aniline + OH*. In r²SCAN+rVV10 its products lie 0.36 eV above that top, which can matter more to its rate. The layer is crowded, in that its weakest molecule gains 0.3 eV less than a lone one in r²SCAN+rVV10. Any one molecule's loss can relieve that, so a fast loss may only thin the layer. ", "r²SCAN+rVV10": -0.31, "rev-vdW-DF2": -0.22, "optB88-vdW": -0.27, "HSE06-D3(BJ)": -0.2, "ωB97M-V": -0.24}], "agreement": {"margin": 0.03, "all methods": {"on_each_member's_sign": {"agree": 2, "disagree": 0}, "on_each_pair's_order": {"agree": 1, "disagree": 0}}, "rev-vdW-DF2 against r²SCAN+rVV10": {"on_each_member's_sign": {"agree": 2, "disagree": 0}, "on_each_pair's_order": {"agree": 1, "disagree": 0}, "mean_difference": 0.06, "mean_absolute_difference_as_percent_of_the_mean_size": 8.2, "mean_absolute_difference_in_changes_between_members_as_percent_of_their_mean_size": 4.1}, "optB88-vdW against r²SCAN+rVV10": {"on_each_member's_sign": {"agree": 2, "disagree": 0}, "on_each_pair's_order": {"agree": 1, "disagree": 0}, "mean_difference": 0.065, "mean_absolute_difference_as_percent_of_the_mean_size": 8.8, "mean_absolute_difference_in_changes_between_members_as_percent_of_their_mean_size": 3.4}, "HSE06-D3(BJ) against r²SCAN+rVV10": {"on_each_member's_sign": {"agree": 2, "disagree": 0}, "on_each_pair's_order": {"agree": 1, "disagree": 0}, "mean_difference": 0.085, "mean_absolute_difference_as_percent_of_the_mean_size": 11.6, "mean_absolute_difference_in_changes_between_members_as_percent_of_their_mean_size": 3.4}, "ωB97M-V against r²SCAN+rVV10": {"on_each_member's_sign": {"agree": 2, "disagree": 0}, "on_each_pair's_order": {"agree": 1, "disagree": 0}, "mean_difference": 0.165, "mean_absolute_difference_as_percent_of_the_mean_size": 22.4, "mean_absolute_difference_in_changes_between_members_as_percent_of_their_mean_size": 12.9}}}, {"quantity": "the fastest reaction's barrier from the bound molecule, in eV", "methods_and_checks": ["Each member is the first loss from one small, full layer, of a molecule from its better-held half (or of the nearest pairs, for a disulfide). A molecule's going back as it came is left out of the losses by heat. Which sorts were searched depends on what lies near those molecules, such as a proton of the face's, so a difference between members may be their packings' doing. A lower path, or another reaction altogether, may exist. Plane-wave PAW DFT on slabs in the DFT code. Learned potentials proposed the structures, r²SCAN+rVV10 converged them, and any other method is a single point on those. Energies have no zero-point terms. The fastest of the searched reactions is taken for each member, by transition-state theory at 250 °C and 10 Pa, so its sort can change along the series. No rate can exceed the gas's collisions with a site. A star marks what is bound to the surface, and an amorphous face is one small patch, whose sites may not be typical. A product can fall back until its by-product leaves, or until a further step uses it up, which is assumed to take a second. An H atom that splits off an arriving molecule on a metal is assumed not to return. This method's transition states missed our check against measurements: r²SCAN+rVV10 put 18 of 19, mostly of small molecules on silicon and metals, lower against the gas than experiments do, and was off by 0.38 eV on average (76% of their mean size, or 3.7 decades in a rate at 250 °C), and rev-vdW-DF2 by 0.30 eV (59%). A second check judged r²SCAN+rVV10's mean errors by pass marks that we fixed beforehand. Its measurements are mostly of small molecules, and its desorptions mostly of weakly bound ones, near 200 K. The 55 free-energy barriers to desorption from metals were 22% off, mostly too high, which passes, but is no better than guessing one value for all (rev-vdW-DF2 was 30% off, mostly too low, and misses). Without Au and Ag r²SCAN+rVV10's error is 32%, which would miss. The 31 on bare oxides and graphite were 18% off, which passes (rev-vdW-DF2 was 29% off, and misses). The 20 prefactors of desorption were 1.5 decades off, mostly too high, which only just passes, but is no better than guessing one value for all. The 16 free-energy barriers to a first reaction on metals were 26% off, mostly too low, which misses (rev-vdW-DF2 was 26% off, mostly too low, and misses). The 14 free-energy barriers to a layer's decomposition on metals were 51% off, mostly too high, which misses, and is no better than guessing one value for all (rev-vdW-DF2 was 50% off, and misses). The worst was four times too high, in a perfect layer that left its fragments no free site, and 3 more layers gave no value. The 10 chances that a precursor reacts at a collision were 4.2 decades off, too high in 8, which misses, and is no better than guessing one value for all (rev-vdW-DF2 was 4.0 decades off, too high in 8, and misses). About half of those references are our estimates from the dose that saturates a face, whereas the calculation is for its best site. The 12 chances that H₂ or CH₄ reacts at a collision with a metal were 1.6 decades off, too high in 12, which passes (rev-vdW-DF2 was 1.0 decades off, too high in 10, and passes). The 43 full layers' densities were 27% off, which misses. On metals the outcome was right for 42 of 43 molecules that react on heating, and 18 of 27 that leave whole, which misses. Another 5 of its slowest cases hadn't ended. No rate was checked for a precursor of Mo, Ru or Hf, on a native oxide, or for any precursor on a layer. These are calculated steps on ideal slabs, and no forecast of whether or where a film grows, even where the methods agree. A rule that we built on such steps called 22 of 50 published cases of selective deposition rightly (44%), where always saying “no selectivity” gets 25."], "members": [{"member": "H₂ [hydrogen]", "note": "C₆H₆N* + H₂ → aniline + H*. In r²SCAN+rVV10 its products lie 0.38 eV above that top, which can matter more to its rate. The layer is crowded, in that its weakest molecule gains 0.3 eV less than a lone one in r²SCAN+rVV10. Any one molecule's loss can relieve that, so a fast loss may only thin the layer.", "r²SCAN+rVV10": 1.24, "rev-vdW-DF2": 1.23, "optB88-vdW": 1.33, "HSE06-D3(BJ)": 1.3, "ωB97M-V": 1.55}, {"member": "H₂O [water]", "note": "C₆H₆N* + H₂O → aniline + OH*. In r²SCAN+rVV10 its products lie 0.36 eV above that top, which can matter more to its rate. The layer is crowded, in that its weakest molecule gains 0.3 eV less than a lone one in r²SCAN+rVV10. Any one molecule's loss can relieve that, so a fast loss may only thin the layer. ", "r²SCAN+rVV10": 0.6, "rev-vdW-DF2": 0.57, "optB88-vdW": 0.56, "HSE06-D3(BJ)": 0.58, "ωB97M-V": 0.62}], "agreement": {"margin": 0.03, "all methods": {"on_each_member's_sign": {"agree": 2, "disagree": 0}, "on_each_pair's_order": {"agree": 1, "disagree": 0}}, "rev-vdW-DF2 against r²SCAN+rVV10": {"on_each_member's_sign": {"agree": 2, "disagree": 0}, "on_each_pair's_order": {"agree": 1, "disagree": 0}, "mean_difference": -0.02, "mean_absolute_difference_as_percent_of_the_mean_size": 2.2, "mean_absolute_difference_in_changes_between_members_as_percent_of_their_mean_size": 3.1}, "optB88-vdW against r²SCAN+rVV10": {"on_each_member's_sign": {"agree": 2, "disagree": 0}, "on_each_pair's_order": {"agree": 1, "disagree": 0}, "mean_difference": 0.025, "mean_absolute_difference_as_percent_of_the_mean_size": 7.1, "mean_absolute_difference_in_changes_between_members_as_percent_of_their_mean_size": 20.3}, "HSE06-D3(BJ) against r²SCAN+rVV10": {"on_each_member's_sign": {"agree": 2, "disagree": 0}, "on_each_pair's_order": {"agree": 1, "disagree": 0}, "mean_difference": 0.02, "mean_absolute_difference_as_percent_of_the_mean_size": 4.3, "mean_absolute_difference_in_changes_between_members_as_percent_of_their_mean_size": 12.5}, "ωB97M-V against r²SCAN+rVV10": {"on_each_member's_sign": {"agree": 2, "disagree": 0}, "on_each_pair's_order": {"agree": 1, "disagree": 0}, "mean_difference": 0.165, "mean_absolute_difference_as_percent_of_the_mean_size": 17.9, "mean_absolute_difference_in_changes_between_members_as_percent_of_their_mean_size": 45.3}}}, {"quantity": "the fastest reaction's effective free-energy barrier G at 250 °C and 10 Pa, in eV, such that its rate for a site is (kT/h) exp(−G/kT)", "methods_and_checks": ["Each member is the first loss from one small, full layer, of a molecule from its better-held half (or of the nearest pairs, for a disulfide). A molecule's going back as it came is left out of the losses by heat. Which sorts were searched depends on what lies near those molecules, such as a proton of the face's, so a difference between members may be their packings' doing. A lower path, or another reaction altogether, may exist. Plane-wave PAW DFT on slabs in the DFT code. Learned potentials proposed the structures, r²SCAN+rVV10 converged them, and any other method is a single point on those. Energies have no zero-point terms. The fastest of the searched reactions is taken for each member, by transition-state theory at 250 °C and 10 Pa, so its sort can change along the series. No rate can exceed the gas's collisions with a site. A star marks what is bound to the surface, and an amorphous face is one small patch, whose sites may not be typical. A product can fall back until its by-product leaves, or until a further step uses it up, which is assumed to take a second. An H atom that splits off an arriving molecule on a metal is assumed not to return. This method's transition states missed our check against measurements: r²SCAN+rVV10 put 18 of 19, mostly of small molecules on silicon and metals, lower against the gas than experiments do, and was off by 0.38 eV on average (76% of their mean size, or 3.7 decades in a rate at 250 °C), and rev-vdW-DF2 by 0.30 eV (59%). A second check judged r²SCAN+rVV10's mean errors by pass marks that we fixed beforehand. Its measurements are mostly of small molecules, and its desorptions mostly of weakly bound ones, near 200 K. The 55 free-energy barriers to desorption from metals were 22% off, mostly too high, which passes, but is no better than guessing one value for all (rev-vdW-DF2 was 30% off, mostly too low, and misses). Without Au and Ag r²SCAN+rVV10's error is 32%, which would miss. The 31 on bare oxides and graphite were 18% off, which passes (rev-vdW-DF2 was 29% off, and misses). The 20 prefactors of desorption were 1.5 decades off, mostly too high, which only just passes, but is no better than guessing one value for all. The 16 free-energy barriers to a first reaction on metals were 26% off, mostly too low, which misses (rev-vdW-DF2 was 26% off, mostly too low, and misses). The 14 free-energy barriers to a layer's decomposition on metals were 51% off, mostly too high, which misses, and is no better than guessing one value for all (rev-vdW-DF2 was 50% off, and misses). The worst was four times too high, in a perfect layer that left its fragments no free site, and 3 more layers gave no value. The 10 chances that a precursor reacts at a collision were 4.2 decades off, too high in 8, which misses, and is no better than guessing one value for all (rev-vdW-DF2 was 4.0 decades off, too high in 8, and misses). About half of those references are our estimates from the dose that saturates a face, whereas the calculation is for its best site. The 12 chances that H₂ or CH₄ reacts at a collision with a metal were 1.6 decades off, too high in 12, which passes (rev-vdW-DF2 was 1.0 decades off, too high in 10, and passes). The 43 full layers' densities were 27% off, which misses. On metals the outcome was right for 42 of 43 molecules that react on heating, and 18 of 27 that leave whole, which misses. Another 5 of its slowest cases hadn't ended. No rate was checked for a precursor of Mo, Ru or Hf, on a native oxide, or for any precursor on a layer. These are calculated steps on ideal slabs, and no forecast of whether or where a film grows, even where the methods agree. A rule that we built on such steps called 22 of 50 published cases of selective deposition rightly (44%), where always saying “no selectivity” gets 25."], "members": [{"member": "H₂ [hydrogen]", "note": "C₆H₆N* + H₂ → aniline + H*. In r²SCAN+rVV10 its products lie 0.38 eV above that top, which can matter more to its rate. In r²SCAN+rVV10 that rate is 10^-9.3 s⁻¹. The layer is crowded, in that its weakest molecule gains 0.3 eV less than a lone one in r²SCAN+rVV10. Any one molecule's loss can relieve that, so a fast loss may only thin the layer.", "r²SCAN+rVV10": 2.32, "rev-vdW-DF2": 2.35, "optB88-vdW": 2.41, "HSE06-D3(BJ)": 2.38, "ωB97M-V": 2.58}, {"member": "H₂O [water]", "note": "C₆H₆N* + H₂O → aniline + OH*. In r²SCAN+rVV10 its products lie 0.36 eV above that top, which can matter more to its rate. In r²SCAN+rVV10 that rate is 10^3.8 s⁻¹. The layer is crowded, in that its weakest molecule gains 0.3 eV less than a lone one in r²SCAN+rVV10. Any one molecule's loss can relieve that, so a fast loss may only thin the layer. ", "r²SCAN+rVV10": 0.96, "rev-vdW-DF2": 1.05, "optB88-vdW": 1.01, "HSE06-D3(BJ)": 1.07, "ωB97M-V": 1.03}], "agreement": {"margin": 0.05, "all methods": {"on_each_member's_sign": {"agree": 2, "disagree": 0}, "on_each_pair's_order": {"agree": 1, "disagree": 0}}, "rev-vdW-DF2 against r²SCAN+rVV10": {"on_each_member's_sign": {"agree": 2, "disagree": 0}, "on_each_pair's_order": {"agree": 1, "disagree": 0}, "mean_difference": 0.06, "mean_absolute_difference_as_percent_of_the_mean_size": 3.7, "mean_absolute_difference_in_changes_between_members_as_percent_of_their_mean_size": 4.4}, "optB88-vdW against r²SCAN+rVV10": {"on_each_member's_sign": {"agree": 2, "disagree": 0}, "on_each_pair's_order": {"agree": 1, "disagree": 0}, "mean_difference": 0.07, "mean_absolute_difference_as_percent_of_the_mean_size": 4.3, "mean_absolute_difference_in_changes_between_members_as_percent_of_their_mean_size": 2.9}, "HSE06-D3(BJ) against r²SCAN+rVV10": {"on_each_member's_sign": {"agree": 2, "disagree": 0}, "on_each_pair's_order": {"agree": 1, "disagree": 0}, "mean_difference": 0.085, "mean_absolute_difference_as_percent_of_the_mean_size": 5.2, "mean_absolute_difference_in_changes_between_members_as_percent_of_their_mean_size": 3.7}, "ωB97M-V against r²SCAN+rVV10": {"on_each_member's_sign": {"agree": 2, "disagree": 0}, "on_each_pair's_order": {"agree": 1, "disagree": 0}, "mean_difference": 0.165, "mean_absolute_difference_as_percent_of_the_mean_size": 10.1, "mean_absolute_difference_in_changes_between_members_as_percent_of_their_mean_size": 14.0}}}]}